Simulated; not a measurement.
{"formula": "MgRhIn", "space_group": "P4_2/mmc", "property": "electric field gradients and quadrupole couplings", "method": {"name": "r²SCAN", "program": "dft", "known_error": "In our tests on 74 crystals, 83 quadrupole couplings of various elements lay typically 10% from the measured ones, and within 25% four times in five, though small ones can be far off."}, "notes": ["The gradients are for atoms at rest. Vzz is the tensor's principal value of largest size. A coupling is the size of eQVzz/h, for the isotope's tabulated quadrupole moment Q (Stone, IAEA, INDC(NDS)-0833, 2021).", "Spin–orbit coupling is left out, which can move the gradients at and beside In. In our tests it moved some heavy elements' by next to nothing, and Bi's in Bi₂Se₃ by over half."], "caution": "Some of these results are doubtful; see the notes after them.", "values": {"sites": {"Mg": {"Vzz_1e21_V_per_m2": 3.37, "asymmetry": 0.63, "isotope": "25Mg", "quadrupole_coupling_size_MHz": 16.2, "highest_NQR_line_MHz": 4.56}, "Rh": {"Vzz_1e21_V_per_m2": -7.94, "asymmetry": 0.0}, "In": {"Vzz_1e21_V_per_m2": 28.3, "asymmetry": 0.54, "Vzz_axis": "at right angles to c", "isotope": "115In", "quadrupole_coupling_size_MHz": 528, "highest_NQR_line_MHz": 85.9}}}, "structure": {"cell": {"a": 4.515, "c": 5.952}, "sites": [["Mg", "2c", 0, 0.5, 0], ["Rh", "2e", 0, 0, 0.25], ["In", "2d", 0, 0.5, 0.5]], "relaxed_in": "r²SCAN", "starting_structure": "a calculated one from the Alexandria database"}, "ground_state": {"method": "r²SCAN", "program": "dft", "energy_above_hull_meV_per_atom": 0, "magnetic_order": "none"}, "notes_on_the_results": {"notes": ["By Löwdin's projections, In's p orbital along the axis of Vzz holds 0.61 electrons, and the two across it 0.91 each on average. These counts move charge from anions to cations, so they compare only between sites with like neighbours, and to about 0.03 electron. In our tests such counts followed large changes of a gradient, but not always those of about 10%.", "At Mg and Rh, a coarser mesh of k-points may change the gradient by up to a quarter, or by 0.04 × 10²¹ V/m² where it is small."]}, "run_times": {"this_property": ["r²SCAN single point with electric field gradients (6 atoms, 3,240 k-points): 9 s on 16 vCPUs (AMD EPYC).", "r²SCAN single point with electric field gradients (6 atoms, 1,536 k-points): 17 s on 4 vCPUs (AMD EPYC).", "r²SCAN single point (6 atoms, 720 k-points): 14 s on 4 vCPUs (AMD EPYC).", "Together these used 4.5 vCPU-minutes."]}}